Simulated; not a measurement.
{"formula": "V2CoRh5", "space_group": "Pbam", "property": "orbital make-up of the electronic states", "method": {"name": "r²SCAN, with Löwdin's projections of the states", "program": "our DFT code", "known_error": "In our tests on 61 crystals, our DFT code and VASP agreed within 0.05 eV on a centre and 1 point on a share nine times in ten, but another choice of orbitals often changes a share by 10 to 60% of itself, and typically moves a centre by 0.1 eV, or by 0.3 for an early metal's d and 0.7 for a metal's p."}, "notes": ["Our DFT code projects the states on free atoms' orbitals, made orthogonal by Löwdin's method, and our own script averages over energy, so counts and shares are approximate.", "A shell's centre is the mean energy of the middle 80% of its filled states, over all its element's atoms, and its marks are the means around their 10% and 90% points. Its count includes its share of the bonds, so a formally empty shell has one too.", "Energies are from the Fermi level, and states are counted down to −12 eV, or −17 for V 3d. A shell may have gaps between its marks, so its centre is a mean and needn't be a level. Weight in a distant band can pull a mark far out, and the centre too.", "Densities of states are of both spins, and are converged to about 5%, except beside narrow peaks and in dips. Those at the Fermi level are averaged over about 0.1 eV, so beside a steep edge they take in its tail.", "The rest of the states lies in shells that aren't named, such as most elements' outer s, or in no orbital, as between the atoms. Most metals' empty p shells aren't projected on, so their neighbours' counts and shares take in part of that weight.", "The remaining notes are on the crystal's structure and ground state.", "r²SCAN puts the magnetic metals Cr, Fe and Co too low in energy beside many of their compounds, so one that has been made can seem unstable, most of all where that element is among its competing phases.", "r²SCAN can give a metal moments that are too large, or that the real one lacks, and can choose the wrong order."], "values": {"filled_shells": {"V 3d": {"electrons_per_atom": 3.8, "centre_eV": -2.48, "lower_mark_eV": -5.1, "upper_mark_eV": -0.6}, "Co 3d": {"electrons_per_atom": 7.7, "centre_eV": -2.4, "lower_mark_eV": -4.6, "upper_mark_eV": -0.6}, "Rh 4d": {"electrons_per_atom": 8.2, "centre_eV": -3.22, "lower_mark_eV": -5.3, "upper_mark_eV": -1.0}}, "states_at_the_fermi_level_per_eV_per_atom": 0.54, "mean_states_per_eV_per_atom_in_ranges_from_the_fermi_level": {"−1.5 to 0 eV": 1.12, "−0.3 to 0 eV": 0.66, "0 to 0.3 eV": 0.58, "0 to 1.5 eV": 1.34}, "shares_at_the_fermi_level_percent": {"Rh 4d": 52, "V 3d": 23, "Co 3d": 16, "the rest": 10}, "states_at_the_fermi_level_per_eV_per_atom_of_its_element": {"V 3d": 0.5, "Co 3d": 0.67, "Rh 4d": 0.45}}, "structure": {"cell": {"a": 5.291, "b": 10.557, "c": 3.753}, "sites": [["V", "4g", 0.2515, 0.123, 0], ["Co", "2b", 0, 0, 0.5], ["Rh", "2d", 0, 0.5, 0.5], ["Rh", "4g", 0.2332, 0.8804, 0], ["Rh", "4h", 0.0167, 0.2474, 0.5]], "relaxed_in": "r²SCAN", "starting_structure": "a calculated one from the Alexandria database"}, "ground_state": {"method": "r²SCAN", "program": "our DFT code", "energy_above_hull_meV_per_atom": 23, "magnetic_order": "antiferromagnetic"}, "notes_on_the_results": {"notes": ["Within 1.5 eV of the Fermi level the density of states, per eV and atom and averaged over about 0.1 eV, is highest (1.80) at +0.85 eV. Within 1.5 eV of the Fermi level it is lowest (0.54) at the Fermi level."]}, "run_times": {"this_property": ["Our DFT code, r²SCAN single point with density of states (32 atoms, 160 k-points, 882-point k-mesh for the density of states, spin-polarised): 27 min on 16 vCPUs (Intel Xeon)."]}}